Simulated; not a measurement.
{"formula": "Sc3Co5B2", "space_group": "P4/mbm", "property": "plasma frequency and Fermi velocity", "method": {"name": "r²SCAN", "program": "The DFT code and BoltzTraP2 26.3.1", "known_error": "In our tests on 28 metals, its plasma frequencies missed the measured ones by 13% in the median and were mostly too high, most of all in the magnets Fe and FeSn, at 1.7 and 2.6 times the measured."}, "notes": ["BoltzTraP2 interpolated the bands from 340 irreducible k-points. The sums over the Fermi surface are at 300 K, without spin–orbit coupling. The plasma frequency is Drude's, unscreened. All electrons are taken to have one mean free path λ, which isn't calculated. Correlations that make electrons heavier are left out.", "These are the figures of the magnetic order that is given, and can change much with that order.", "The remaining notes are on the crystal's structure and ground state.", "r²SCAN puts the magnetic metals Cr, Fe and Co too low in energy beside many of their compounds, so one that has been made can seem unstable, most of all where that element is among its competing phases.", "r²SCAN can give a metal moments that are too large, or that the real one lacks, and can choose the wrong order."], "values": {"plasma_frequency_eV": 2.49, "rms_fermi_velocity_1e5_m_per_s": 2.95, "resistivity_times_mean_free_path_1e-16_ohm_m2": 25.3, "lowest_plasma_frequency_eV": 1.85, "highest_plasma_frequency_eV": 3.43, "resistivity_times_mean_free_path_along_best_axis_1e-16_ohm_m2": 14.4, "resistivity_times_mean_free_path_along_worst_axis_1e-16_ohm_m2": 40.5, "spin_polarisation_of_current_percent": 6}, "structure": {"cell": {"a": 8.935, "c": 2.969}, "sites": [["Sc", "2a", 0, 0, 0], ["Sc", "4g", 0.1756, 0.6756, 0], ["Co", "2c", 0, 0.5, 0.5], ["Co", "8j", 0.07, 0.231, 0.5], ["B", "4g", 0.3812, 0.8812, 0]], "relaxed_in": "r²SCAN", "starting_structure": "a calculated one from the Alexandria database"}, "ground_state": {"method": "r²SCAN", "program": "dft", "energy_above_hull_meV_per_atom": 31, "magnetic_order": "ferrimagnetic", "kind_of_order_is_decided_in_this_method": false}, "notes_on_the_results": {"notes": ["The plasma frequency is 1.85 eV in the ab plane and 3.43 along c, with a root mean square of 2.49.", "The resistivity times λ is 40.5 × 10⁻¹⁶ Ω m² in the ab plane and 14.4 along c, with a harmonic mean of 25.3.", "The mean plasma frequency is 1.81 eV for the majority spin and 1.71 eV for the minority spin, which add in squares. In these sums the two spins have 0.15 and 0.17 states per eV and atom, with root-mean-square velocities of 3.14 and 2.78 × 10⁵ m/s. With one relaxation time, the current's spin polarisation is 6%, in favour of the majority spin."]}, "run_times": {"this_property": ["r²SCAN single point with band energies, 5 runs (20 atoms, 352 k-points, spin-polarised): from 29 s (bands at 55 k-points) to 81 s (bands at 320 k-points) on 16 vCPUs (AMD EPYC), summing to 4.4 min.", "BoltzTraP2, band interpolation and Boltzmann transport, 3 runs (20 atoms, 18 bands): from 3 s (55 irreducible k-points) to 4 s (340 irreducible k-points) on 4 vCPUs (Intel Xeon), summing to 11 s.", "Together these used 71 vCPU-minutes."]}}